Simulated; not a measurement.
{"step": "H in the O vacancy → the vacancy + H on a nearby anion, in a cell of charge +1", "site": "a vacancy of O", "place": "6.5 Å into the amorphous In₂O₃ from interface 2, amorphous In₂O₃ over amorphous HfO₂", "stack": "amorphous HfO₂ on amorphous In₂O₃", "series": ["the reactions of one O vacancy (at O194, a vacancy of O) in a stack of amorphous HfO₂ on amorphous In₂O₃, by the reagent", "the step H in the O vacancy → the vacancy + H on a nearby anion, in a cell of charge +1, at the O vacancy of amorphous In₂O₃ in a stack of amorphous HfO₂ on amorphous In₂O₃, by its depth at interface 2, amorphous In₂O₃ over amorphous HfO₂"], "model": "The clean cell has 250 atoms and is 11.0 × 11.0 Å in the plane. It repeats 14 Å of amorphous In₂O₃ and 12 Å of amorphous HfO₂, with no vacuum. The periodic stack has 14 Å of amorphous In₂O₃ and 12 Å of amorphous HfO₂, with two abrupt interfaces and no hydrogen. Both glasses were melted and quenched together, with walls to keep their cations from mixing, on the learned potential NEP89, and then annealed on the learned potential PET-MAD, while a restraint kept the layers from polarising along the normal. This one was chosen from 8 that r²SCAN relaxed, by their energies, gaps, built-in fields and odd coordinations. r²SCAN aged it by keeping whichever of 420 local disturbances lowered it without ordering the glass further, and relaxed its atoms and its period at a fixed area. It is one model of many possible local structures.", "method": "Plane-wave PAW DFT in our DFT code, with waves that fade out about a cutoff of 510 eV and end at 561, the one k-point (¼, ¼, ¼) and 0.01 eV of Gaussian smearing. A model of springs sketched routes for this step, with its possible partners and the sides from which they meet. A learned potential followed those, and proposed 4 routes. The meta-GGA r²SCAN took a single point at each one's top, and relaxed the ends of each, with all atoms free in a fixed lattice. It ran a climbing-image nudged elastic band of five inner images on 1 of them. The screened hybrid HSE06 then relaxed that route's ends and band again. The values in the double range-separated hybrid HISS are single points on HSE06's structures. A charge's periodic images are removed by this study's own solution of Komsa and Pasquarello's model for layered dielectrics. A band edge is the bulk's in the same functional, lined up by the potential in its layer. Every functional's start, top and end were solved with a search for lower electronic states. This is one step at one site of one model, and another mechanism can be lower. The energies have no vibrations, tunnelling or temperature.", "known_errors": "Against 10 measured activation energies of H₂'s reaction with dangling bonds and of the H's loss, with zero-point terms, HSE06 was 0.35 eV off on average (16% of their size). That missed our marks, but beat predicting no change between like cases. The others' mean misses were: HISS 0.36 eV (17%), r²SCAN 0.39 eV (18%). At the Si and Ge of a channel, its barriers counted from H₂ in the gas were on average 0.33 eV too low (21%), and its energies to free an H atom 0.48 eV too high (18%). Some of the measured barriers count from H₂ dissolved in the oxide, which could move that first error by 0.1 eV (6%) either way. Those are all in Si, SiGe, SiC or SiO₂, and no other material's, passivant's or step's energy was checked. In 162 cases drawn at random, a wider search from another seed found a top over 0.1 eV lower in r²SCAN for 11, by up to 1.05 eV (65% of its barrier). In 124 cases, VASP's r²SCAN barrier on the same structures differed by 0.01 eV on average (0.9%).", "notes": ["The two paths differ in whether In13–O90, In35–O101, In38–O126, In8–O96, In13–O174, In32–O83, In39–O109, In46–O225 and In49–In50 change, so some of the functionals' spread may come from that."], "conventions": "The reaction energy is the end's less the start's. Each is this route's own local minimum, with the reactants or the products side by side, and their lowest form can lie well under it. Atoms keep their numbers in the clean stack, but for added ones and the site's own H, which follow those, and z runs across the layers. Each near atom is given in one periodic image, so a bond may cross the cell's edge. An IAO charge is an atom's charge in our DFT code's intrinsic atomic orbitals. This thin cell's gap is wider than the bulk's, so it can hold a carrier on atoms that it would leave in a thick layer.", "bonds_in_HSE06": {"broken": ["In13–O90", "In35–O101", "In38–O126", "In41–H251", "In49–O127", "In50–H251"], "formed": ["In8–O96", "In13–O174", "In23–O127", "In32–O83", "In39–O109", "In46–O225", "In49–In50", "O64–H251"]}, "barrier_eV": {"HSE06": 1.32, "HISS": 1.81, "r²SCAN": 1.11}, "reverse_barrier_eV": {"HSE06": 2.16, "HISS": 2.38, "r²SCAN": 1.89}, "reaction_energy_eV": {"HSE06": -0.84, "HISS": -0.57, "r²SCAN": -0.79}, "agreement_of_the_functionals": {"spread_of_the_barrier": "0.70 eV, or 53% of HSE06's barrier", "all_give_the_reaction_energy_one_sign": true}, "paths": {"HSE06": {"distance_along_it_angstrom": [0.0, 1.31, 2.38, 3.54, 4.39, 5.12, 5.92], "uncorrected_energy_eV": [0.0, 0.13, 0.32, 1.31, -0.55, -0.79, -0.84], "lengths_angstrom": {"In8–O96": [2.68, 2.45, 2.34, 2.32, 2.31, 2.33, 2.36], "In13–O90": [2.23, 2.23, 2.23, 2.22, 2.22, 2.25, 2.85], "In13–O174": [2.8, 2.87, 2.88, 2.91, 2.91, 2.8, 2.23], "In23–O127": [3.18, 2.87, 2.21, 2.17, 2.15, 2.15, 2.16], "In32–O83": [2.64, 2.36, 2.28, 2.28, 2.28, 2.28, 2.29], "In34–H251": [2.92, 2.94, 2.8, 2.59, 2.65, 2.62, 2.6], "In35–O101": [2.41, 2.81, 2.94, 2.92, 2.9, 2.83, 2.72], "In38–O126": [2.37, 2.49, 2.5, 2.52, 2.52, 2.5, 2.8], "In39–O109": [3.09, 2.63, 2.38, 2.33, 2.32, 2.32, 2.35], "In41–H251": [1.85, 1.96, 2.42, 3.21, 3.73, 4.02, 4.1], "In46–O225": [2.73, 2.5, 2.46, 2.39, 2.29, 2.28, 2.25], "In49–In50": [3.19, 3.11, 3.15, 2.99, 2.87, 2.86, 2.86], "In49–O127": [2.13, 2.23, 2.94, 2.84, 2.85, 2.87, 2.88], "In50–H251": [2.13, 2.02, 1.92, 1.96, 2.46, 2.85, 2.97], "O64–H251": [3.18, 3.11, 2.91, 1.62, 0.97, 0.97, 0.98]}}, "r²SCAN": {"distance_along_it_angstrom": [0.0, 0.94, 1.67, 2.63, 3.22, 3.92, 4.59], "uncorrected_energy_eV": [0.0, 0.15, 0.25, 1.1, -0.28, -0.72, -0.8], "lengths_angstrom": {"In23–O127": [3.08, 2.56, 2.25, 2.21, 2.19, 2.17, 2.18], "In34–H251": [2.93, 2.87, 2.66, 2.53, 2.59, 2.62, 2.61], "In41–H251": [1.89, 2.09, 2.5, 3.15, 3.54, 3.88, 4.05], "In49–O127": [2.17, 2.48, 2.83, 2.8, 2.81, 2.84, 2.86], "In50–H251": [2.06, 1.99, 1.92, 1.96, 2.27, 2.65, 2.92], "O64–H251": [3.07, 3.0, 2.72, 1.64, 0.99, 0.97, 0.98]}}}, "hydrogen's_vibrations_in_r²SCAN": {"moving_atoms_with_all_others_held": ["H251"], "harmonic_modes_per_cm": {"start": [662, 766, 1302], "top": ["1152i", 762, 1146], "end": [715, 966, 3387]}, "zero_point_energy_to_add_eV": {"barrier": {"H": -0.051, "D": -0.036}, "reverse_barrier": {"H": -0.196, "D": -0.139}, "reaction_energy": {"H": 0.145, "D": 0.102}}}, "rates": {"about": "Estimates as (kT/h) exp(−barrier/kT), with any zero-point term above, and with no entropy or tunnelling. They are for atoms that already lie as at that end, so the supply of a reactant isn't in them. A barrier under 0.15 eV has none, nor has a path with no top between its ends, or an end that is held or that lies over a dip. The isotope ratio is from the harmonic partition functions of the modes above. An error of 0.1 eV is a factor of 18 at 125 °C, and of 6 at 400 °C.", "forward at 125 °C": {"log10_per_second": {"HSE06": -3.1, "HISS": -9.3, "r²SCAN": -0.5}, "spread_in_decades": 8.8, "rate_over_that_with_D_for_every_moving_H": 1.7}, "forward at 400 °C": {"log10_per_second": {"HSE06": 3.6, "HISS": 0.0, "r²SCAN": 5.2}, "spread_in_decades": 5.2, "rate_over_that_with_D_for_every_moving_H": 1.5}, "reverse at 125 °C": {"log10_per_second": {"HSE06": -11.9, "HISS": -14.7, "r²SCAN": -8.5}, "spread_in_decades": 6.2, "rate_over_that_with_D_for_every_moving_H": 5.5}, "reverse at 400 °C": {"log10_per_second": {"HSE06": -1.6, "HISS": -3.2, "r²SCAN": 0.5}, "spread_in_decades": 3.7, "rate_over_that_with_D_for_every_moving_H": 2.8}}, "electrons_in_HSE06": {"gap of amorphous In₂O₃, eV": 2.04, "start": {"iao_charges": {"H251": -0.19, "In50": 1.17, "In41": 1.1, "In49": 1.21, "In34": 1.23, "O64": -0.84}, "localised orbitals over the valence edge of amorphous In₂O₃": [{"eV": 4.54, "spin": "both", "filling": 0.0, "largest_shares": {"In50": 0.07, "H251": 0.06, "In41": 0.04, "O127": 0.03}}]}, "top": {"iao_charges": {"H251": 0.07, "In50": 0.96, "In41": 1.19, "In49": 1.1, "In34": 1.2, "O64": -0.79}, "localised orbitals over the valence edge of amorphous In₂O₃": [{"eV": 0.68, "spin": "both", "filling": 1.0, "largest_shares": {"O64": 0.22, "H251": 0.19, "O127": 0.08, "In50": 0.06}}]}, "end": {"iao_charges": {"H251": 0.36, "In50": 0.87, "In41": 1.12, "In49": 1.0, "In34": 1.19, "O64": -0.74}, "localised orbitals over the valence edge of amorphous In₂O₃": [{"eV": 0.99, "spin": "both", "filling": 1.0, "largest_shares": {"In50": 0.17, "In49": 0.13, "O127": 0.1, "O74": 0.08}}]}}, "ends_in_HSE06": {"start": [{"atom": "H251", "bonds_angstrom": {"In41": 1.847, "In50": 2.129}, "bond_angles_degrees": [125.3]}, {"atom": "In50", "bonds_angstrom": {"O67": 2.022, "O127": 2.046, "O78": 2.086, "O74": 2.128, "H251": 2.129}}, {"atom": "In41", "bonds_angstrom": {"H251": 1.847, "O75": 2.078, "O99": 2.153, "O58": 2.187, "O69": 2.258}}, {"atom": "In49", "bonds_angstrom": {"O240": 2.055, "O121": 2.111, "O127": 2.131, "O85": 2.14, "O69": 2.191}}, {"atom": "In34", "bonds_angstrom": {"O226": 2.028, "O217": 2.099, "O85": 2.139, "O88": 2.153, "O86": 2.312}}, {"atom": "O64", "bonds_angstrom": {"In15": 2.071, "In46": 2.117, "In48": 2.122}, "bond_angles_degrees": [96.0, 113.6, 142.2]}], "end": [{"atom": "H251", "bonds_angstrom": {"O64": 0.975}}, {"atom": "In50", "bonds_angstrom": {"O67": 2.069, "O78": 2.112, "O127": 2.169, "O74": 2.245, "In49": 2.858}}, {"atom": "In41", "bonds_angstrom": {"O75": 2.086, "O58": 2.094, "O69": 2.197, "O99": 2.208}, "bond_angles_degrees": [76.7, 84.9, 88.9, 94.5, 121.7, 146.5]}, {"atom": "In49", "bonds_angstrom": {"O240": 2.071, "O121": 2.158, "O85": 2.185, "O69": 2.221, "In50": 2.858}}, {"atom": "In34", "bonds_angstrom": {"O226": 2.038, "O217": 2.073, "O85": 2.139, "O88": 2.197, "O86": 2.298}}, {"atom": "O64", "bonds_angstrom": {"H251": 0.975, "In15": 2.216, "In48": 2.239, "In46": 2.384}, "bond_angles_degrees": [80.5, 90.7, 100.6, 109.9, 116.3, 141.6]}]}, "near_atoms_in_HSE06_angstrom": {"start": {"H251": [0.54, 0.72, -1.03], "O64": [-0.15, -1.57, 1.07], "In50": [-1.17, -0.4, -1.64], "In34": [1.4, 1.5, 1.65], "O127": [-1.93, 0.57, -0.01], "In49": [-1.26, 2.55, -0.41], "O88": [-0.45, 0.93, 2.61], "In15": [-1.83, -0.64, 1.84], "O226": [2.42, -0.23, 1.35], "O67": [-1.06, -2.41, -1.47], "In48": [0.45, -3.15, -0.21], "In41": [1.71, 1.59, -2.16], "O74": [-0.08, -0.56, -3.47], "O85": [0.0, 3.07, 1.24], "O69": [0.5, 3.36, -1.43], "In46": [1.4, -1.83, 2.49], "O58": [3.2, 0.01, -1.92], "In39": [3.15, -1.3, -0.24], "O97": [2.27, -2.96, 0.96], "O78": [-2.95, -0.26, -2.72], "O86": [2.78, 3.01, 0.58], "O96": [-2.98, -2.58, 1.35], "In28": [-0.06, -2.64, -3.54], "O57": [0.27, -3.5, 3.04], "In23": [-4.34, -1.5, 0.08], "O217": [2.37, 2.11, 3.4], "In8": [-1.38, -4.5, 2.31], "In35": [-3.87, -1.83, -3.7], "In30": [3.59, 3.55, 2.56], "O109": [-5.21, 0.27, -0.63], "In32": [5.14, 1.1, -2.41], "O83": [-4.99, 3.07, -0.89], "O225": [2.61, -3.26, 4.47], "O101": [5.16, -0.45, -3.87], "In13": [0.38, 3.05, 6.18], "O90": [1.85, 4.64, 5.62], "O174": [-1.36, 1.33, 7.55], "O126": [2.52, -4.06, 7.11], "In38": [3.92, 5.4, 5.98]}, "top, those over 0.1 Å from the start": {"H251": [0.0, 0.0, 0.0], "O64": [-0.05, -1.28, 0.99], "In50": [-1.21, -0.44, -1.49], "O127": [-2.64, -0.06, 0.03], "In49": [-1.21, 2.35, -0.43], "O88": [-0.55, 0.95, 2.55], "In15": [-1.91, -0.73, 1.94], "O226": [2.51, -0.21, 1.39], "O67": [-0.92, -2.48, -1.47], "In48": [0.6, -3.03, -0.1], "In41": [1.6, 1.44, -2.38], "O74": [0.11, -0.41, -3.29], "O69": [0.53, 3.1, -1.53], "In46": [1.57, -1.81, 2.56], "O58": [3.03, 0.03, -1.9], "In39": [3.44, -1.22, -0.18], "O97": [2.42, -2.89, 1.0], "O78": [-2.87, -0.42, -2.73], "O96": [-2.86, -2.74, 1.47], "In28": [0.05, -2.6, -3.44], "O57": [0.26, -3.46, 2.74], "In23": [-4.18, -1.6, 0.01], "In8": [-1.48, -4.45, 2.19], "In35": [-3.57, -2.08, -3.7], "O109": [-5.59, -0.03, -0.53], "In32": [5.05, 1.1, -2.32], "O83": [-5.13, 2.73, -0.95], "O225": [2.5, -3.12, 4.34], "O101": [5.05, -0.38, -3.8], "In13": [0.41, 3.13, 6.12], "O90": [1.83, 4.74, 5.55], "O126": [2.45, -3.94, 7.06]}, "end, those over 0.1 Å from the start": {"H251": [0.51, -0.82, 0.89], "In50": [-1.12, -0.32, -1.54], "O127": [-2.6, -0.09, 0.04], "In49": [-1.15, 2.34, -0.51], "O88": [-0.54, 0.89, 2.53], "In15": [-1.98, -0.72, 1.96], "O226": [2.21, -0.3, 1.23], "O67": [-0.89, -2.38, -1.46], "In48": [0.65, -3.16, -0.24], "In41": [1.59, 1.57, -2.26], "O74": [0.04, -0.5, -3.45], "In46": [1.65, -2.0, 2.68], "O58": [3.03, 0.09, -1.91], "In39": [3.44, -1.21, -0.2], "O97": [2.4, -2.93, 1.0], "O96": [-2.86, -2.73, 1.47], "O57": [0.28, -3.57, 2.9], "In23": [-4.17, -1.56, 0.0], "In8": [-1.44, -4.46, 2.22], "In35": [-3.66, -1.94, -3.71], "In30": [3.61, 3.5, 2.48], "O109": [-5.58, 0.01, -0.52], "In32": [5.06, 1.14, -2.33], "O83": [-5.08, 2.78, -0.99], "O225": [2.53, -3.16, 4.39], "O101": [5.1, -0.4, -3.78], "In13": [0.08, 2.86, 6.53], "O90": [1.96, 4.79, 5.62], "O174": [-1.34, 1.44, 7.5], "O126": [2.38, -3.86, 7.13], "In38": [4.0, 5.25, 5.86]}}, "run_times": ["r²SCAN relaxation in our DFT code (250 atoms): 114 s on 16 vCPUs (AMD EPYC).", "r²SCAN single point with a search for lower states in our DFT code, 4 runs (250 atoms): 163 to 603 s each on 32 vCPUs (AMD EPYC, Intel Xeon).", "sketches of the reaction's routes from a model of springs: 5 s on 2 vCPUs (AMD EPYC).", "searches for saddles and their ends with a learned potential, and not DFT (250 atoms): 50 s on one shared H100.", "r²SCAN single point in our DFT code, 4 runs (250 atoms): 64 to 119 s each on 16 vCPUs (AMD EPYC, Intel Xeon).", "r²SCAN relaxation of a reaction's end in our DFT code, 8 runs (250 atoms): 187 to 402 s each on 16 vCPUs (AMD EPYC, Intel Xeon).", "r²SCAN elastic band in our DFT code (250 atoms): 1,602 s on 32 vCPUs (Intel Xeon).", "HSE06 relaxation in our DFT code (250 atoms): 29 s on one H200.", "HSE06 single point with a search for lower states in our DFT code, 4 runs (250 atoms): 55 to 73 s each on one H200.", "HSE06 relaxation of a reaction's end in our DFT code, 2 runs (250 atoms): 22 to 23 s each on one H200.", "HSE06 elastic band in our DFT code (250 atoms): 128 s on one H200.", "HISS single point with a search for lower states in our DFT code, 4 runs (250 atoms): 75 to 93 s each on one H200.", "r²SCAN displacements of hydrogen in our DFT code, 3 runs (250 atoms): 330 to 687 s each on 16 vCPUs (Intel Xeon)."]}